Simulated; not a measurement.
{"material": "Ge/In₀.₃₁₂₅Ga₀.₆₈₇₅P on Ge(110)", "family": "junctions between semiconductors of different families", "design": {"substrate": "Ge", "face": "110", "first": "Ge", "second": "In0.3125Ga0.6875P"}, "junction": "Ge/In₀.₃₁₂₅Ga₀.₆₈₇₅P on Ge(110)", "substrate": "Ge", "face": "110", "method": "VASP. Each layer is strained to the substrate's lattice and relaxed in r²SCAN+rVV10. Its band edges are HSE06's, plus the shift that spin–orbit coupling gives the valence edge in r²SCAN. A superlattice of the two, relaxed in r²SCAN, lines them up. An alloy's conduction edge is the centre of its lowest unfolded valley. Its valence edge comes from the centre of its cell's three top levels, split again by the standard three-band formula, with its parents' calculated splitting under this strain and the cell's own strength of spin–orbit coupling.", "check_against_measurements": {"summary": "Against 14 measured junctions between families, the barrier for holes missed by 0.38 eV on average and by up to 0.75. Ten have germanium or its tin alloy as one side, six of them from one laboratory, and all ten steps came out too large in size. Only two join a III–V to a II–VI, and both came out about 0.2 eV too small. The other two, with silicon and copper chloride, came out 0.6 eV too small, and silicon-rich layers were left out of these rules after that was seen. Ten were measured on (001), where the offset depends on the interface's make-up, and all were calculated on (110). Barriers for electrons missed by 0.34 on average, their changes were no better than predicting none, and the gaps weren't scored.", "properties": {"barrier for holes": {"bar": "missed, with values 0.38 eV off on average against a bar of 0.34, though its error in a change is 0.17 where predicting no change has 0.49", "least_change_taken_as_resolved": "0.65 eV"}}, "failed": {"barrier for electrons": "an error in a change of 0.34 eV, against a bar of 0.17 and 0.33 for predicting no change"}}, "limits": "The atoms are at rest and the interfaces abrupt. Each layer is taken as coherent and uniform, whether or not it could be grown so. This method's gaps are mostly too small, by up to about 0.3 eV in cubic III–V compounds, 0.5 in cubic II–VI ones and 0.9 in ZnO, so it can close a narrow gap that is really open. Real interfaces between families mix and dope each other, which is left out. Against the centre of the top levels in cells of 256 atoms, in r²SCAN without spin–orbit coupling, an alloy's valence edge was mostly within 0.04 eV, but up to 0.12 too low in alloys of very unlike anions, whose highest, partly localised level lay up to 0.18 above it. The small cell also mixes the valleys, so the conduction edge can lie 0.3 eV above the cell's lowest level, and is then uncertain by about 0.1.", "definition": "A barrier is the step in energy that a carrier meets in passing from the first layer into the second, as the mean of the superlattice's two interfaces. For electrons it is the second layer's conduction edge less the first's, and for holes the first layer's valence edge less the second's.", "barriers_eV": {"HSE06": {"electrons": 0.244, "holes": 0.878}, "HSE06 with spin–orbit coupling": {"electrons": 0.244, "holes": 0.965}}, "alignment_as_calculated": "of type I, with both carriers in the first layer, though its smaller barrier is near enough to zero for the method's error to change the type", "first_layer": {"material": "Ge", "cell": "four atoms", "unstrained_a_by_Vegards_law_A": 5.65, "mean_strain_in_plane_percent": 0.0, "strain_along_growth_axis_percent": -0.0, "mean_tensile_stress_in_plane_GPa": -0.1, "mean_bond_lengths_A": {"Ge–Ge": 2.447}, "band_gap_eV": {"HSE06": 0.812, "HSE06 with spin–orbit coupling": 0.716}, "HSE06_valleys_above_conduction_edge_eV": {"L": [-0.0, -0.0, 0.0, 0.0], "Γ": [0.09], "Δ": [0.24, 0.24, 0.24], "X": [0.44, 0.44, 0.44]}, "r2SCAN_splitting_of_top_two_valence_bands_eV": 0.0, "structure_before_relaxing": {"cell_A": [[3.995, 0.0, 0.0], [0.0, 5.65, 0.0], [0.0, 0.0, 3.995]], "symbols": ["Ge", "Ge", "Ge", "Ge"], "positions_A": [[0.0, 0.0, 0.999], [0.0, 1.412, 2.996], [1.998, 2.825, 2.996], [1.998, 4.238, 0.999]]}, "structure_after_relaxing": {"cell_A": [[3.995, 0.0, 0.0], [0.0, 5.65, 0.0], [0.0, 0.0, 3.995]], "symbols": ["Ge", "Ge", "Ge", "Ge"], "positions_A": [[0.0, 0.0, 0.999], [0.0, 1.412, 2.996], [1.998, 2.825, 2.996], [1.998, 4.238, 0.999]]}}, "second_layer": {"material": "In0.3125Ga0.6875P", "cell": "one special quasirandom structure of 32 atoms", "unstrained_a_by_Vegards_law_A": 5.576, "mean_strain_in_plane_percent": 1.33, "strain_along_growth_axis_percent": -0.75, "mean_tensile_stress_in_plane_GPa": 2.2, "mean_bond_lengths_A": {"Ga–P": 2.389, "In–P": 2.527}, "band_gap_eV": {"HSE06": 1.934, "HSE06 with spin–orbit coupling": 1.926}, "HSE06_valleys_above_conduction_edge_eV": {"Γ": [0.0], "L": [0.15, 0.13, 0.31, 0.31], "X": [0.26, 0.26, 0.22], "Δ": [0.25, 0.25, 0.22]}, "splitting_of_top_two_valence_bands_from_its_parents_under_this_strain_eV": 0.12, "small_cells_own_highest_level_above_the_valence_edge_eV": 0.018, "structure_before_relaxing": {"cell_A": [[7.99, 0.0, 0.0], [0.0, 11.3, 0.0], [0.0, 0.0, 7.824]], "symbols": ["In", "P", "Ga", "P", "In", "P", "In", "P", "Ga", "P", "In", "P", "Ga", "P", "Ga", "P", "In", "P", "Ga", "P", "Ga", "P", "Ga", "P", "Ga", "P", "Ga", "P", "Ga", "P", "Ga", "P"], "positions_A": [[0.0, 0.0, 0.978], [0.0, 1.412, 2.934], [1.998, 2.825, 2.934], [1.998, 4.238, 0.978], [0.0, 0.0, 4.89], [0.0, 1.412, 6.846], [1.998, 2.825, 6.846], [1.998, 4.238, 4.89], [0.0, 5.65, 0.978], [0.0, 7.062, 2.934], [1.998, 8.475, 2.934], [1.998, 9.888, 0.978], [0.0, 5.65, 4.89], [0.0, 7.062, 6.846], [1.998, 8.475, 6.846], [1.998, 9.888, 4.89], [3.995, 0.0, 0.978], [3.995, 1.412, 2.934], [5.993, 2.825, 2.934], [5.993, 4.238, 0.978], [3.995, 0.0, 4.89], [3.995, 1.412, 6.846], [5.993, 2.825, 6.846], [5.993, 4.238, 4.89], [3.995, 5.65, 0.978], [3.995, 7.062, 2.934], [5.993, 8.475, 2.934], [5.993, 9.888, 0.978], [3.995, 5.65, 4.89], [3.995, 7.062, 6.846], [5.993, 8.475, 6.846], [5.993, 9.888, 4.89]]}, "structure_after_relaxing": {"cell_A": [[7.99, 0.0, 0.0], [0.0, 11.3, 0.0], [0.0, 0.0, 7.827]], "symbols": ["In", "P", "Ga", "P", "In", "P", "In", "P", "Ga", "P", "In", "P", "Ga", "P", "Ga", "P", "In", "P", "Ga", "P", "Ga", "P", "Ga", "P", "Ga", "P", "Ga", "P", "Ga", "P", "Ga", "P"], "positions_A": [[-0.041, -0.011, 0.99], [0.005, 1.605, 2.937], [2.013, 2.916, 2.953], [2.007, 4.357, 1.064], [-0.029, -0.012, 4.883], [-0.11, 1.534, 6.85], [2.02, 2.883, 6.836], [1.999, 4.378, 4.808], [-0.036, 5.646, 0.976], [-0.107, 6.982, 2.948], [2.012, 8.384, 2.956], [1.993, 9.804, 0.884], [-0.034, 5.642, 4.893], [0.001, 7.042, 6.829], [2.017, 8.402, 6.825], [2.1, 9.9, 4.98], [4.029, -0.015, 0.989], [3.996, 1.513, 3.025], [5.98, 2.899, 2.95], [5.974, 4.252, 0.963], [4.038, -0.002, 4.889], [4.11, 1.441, 6.76], [5.975, 2.891, 6.833], [5.988, 4.272, 4.906], [4.022, 5.641, 0.976], [4.099, 6.959, 2.937], [5.974, 8.377, 2.952], [5.99, 9.69, 0.992], [4.026, 5.641, 4.893], [3.995, 7.019, 6.845], [5.976, 8.386, 6.83], [5.903, 9.783, 4.875]]}}, "superlattice_before_relaxing": {"cell_A": [[7.99, 0.0, 0.0], [0.0, 11.3, 0.0], [0.0, 0.0, 31.634]], "symbols": ["Ge", "Ge", "Ge", "Ge", "Ge", "Ge", "Ge", "Ge", "Ge", "Ge", "Ge", "Ge", "Ge", "Ge", "Ge", "Ge", "Ge", "Ge", "Ge", "Ge", "Ge", "Ge", "Ge", "Ge", "Ge", "Ge", "Ge", "Ge", "Ge", "Ge", "Ge", "Ge", "Ge", "Ge", "Ge", "Ge", "Ge", "Ge", "Ge", "Ge", "Ge", "Ge", "Ge", "Ge", "Ge", "Ge", "Ge", "Ge", "Ge", "Ge", "Ge", "Ge", "Ge", "Ge", "Ge", "Ge", "Ge", "Ge", "Ge", "Ge", "Ge", "Ge", "Ge", "Ge", "In", "P", "Ga", "P", "In", "P", "In", "P", "Ga", "P", "In", "P", "Ga", "P", "Ga", "P", "In", "P", "Ga", "P", "Ga", "P", "Ga", "P", "Ga", "P", "Ga", "P", "Ga", "P", "Ga", "P", "In", "P", "Ga", "P", "In", "P", "In", "P", "Ga", "P", "In", "P", "Ga", "P", "Ga", "P", "In", "P", "Ga", "P", "Ga", "P", "Ga", "P", "Ga", "P", "Ga", "P", "Ga", "P", "Ga", "P"], "positions_A": [[7.99, 0.0, 0.999], [7.99, 1.412, 2.996], [1.998, 2.825, 2.996], [1.998, 4.238, 0.999], [7.99, 0.0, 4.994], [7.99, 1.412, 6.992], [1.998, 2.825, 6.992], [1.998, 4.238, 4.994], [7.99, 0.0, 8.989], [7.99, 1.412, 10.987], [1.998, 2.825, 10.987], [1.998, 4.238, 8.989], [7.99, 0.0, 12.984], [7.99, 1.412, 14.982], [1.998, 2.825, 14.982], [1.998, 4.238, 12.984], [7.99, 5.65, 0.999], [7.99, 7.062, 2.996], [1.998, 8.475, 2.996], [1.998, 9.888, 0.999], [7.99, 5.65, 4.994], [7.99, 7.062, 6.992], [1.998, 8.475, 6.992], [1.998, 9.888, 4.994], [7.99, 5.65, 8.989], [7.99, 7.062, 10.987], [1.998, 8.475, 10.987], [1.998, 9.888, 8.989], [7.99, 5.65, 12.984], [7.99, 7.062, 14.982], [1.998, 8.475, 14.982], [1.998, 9.888, 12.984], [3.995, 0.0, 0.999], [3.995, 1.412, 2.996], [5.993, 2.825, 2.996], [5.993, 4.238, 0.999], [3.995, 0.0, 4.994], [3.995, 1.412, 6.992], [5.993, 2.825, 6.992], [5.993, 4.238, 4.994], [3.995, 0.0, 8.989], [3.995, 1.412, 10.987], [5.993, 2.825, 10.987], [5.993, 4.238, 8.989], [3.995, 0.0, 12.984], [3.995, 1.412, 14.982], [5.993, 2.825, 14.982], [5.993, 4.238, 12.984], [3.995, 5.65, 0.999], [3.995, 7.062, 2.996], [5.993, 8.475, 2.996], [5.993, 9.888, 0.999], [3.995, 5.65, 4.994], [3.995, 7.062, 6.992], [5.993, 8.475, 6.992], [5.993, 9.888, 4.994], [3.995, 5.65, 8.989], [3.995, 7.062, 10.987], [5.993, 8.475, 10.987], [5.993, 9.888, 8.989], [3.995, 5.65, 12.984], [3.995, 7.062, 14.982], [5.993, 8.475, 14.982], [5.993, 9.888, 12.984], [7.95, 11.289, 16.97], [0.005, 1.605, 18.918], [2.013, 2.916, 18.934], [2.007, 4.357, 17.045], [7.961, 11.288, 20.864], [7.88, 1.534, 22.831], [2.02, 2.883, 22.816], [1.999, 4.378, 20.789], [7.955, 5.646, 16.957], [7.884, 6.982, 18.929], [2.012, 8.384, 18.937], [1.993, 9.804, 16.865], [7.956, 5.642, 20.873], [0.001, 7.042, 22.81], [2.017, 8.402, 22.805], [2.1, 9.9, 20.961], [4.029, 11.285, 16.969], [3.996, 1.513, 19.005], [5.98, 2.899, 18.931], [5.974, 4.252, 16.944], [4.038, 11.298, 20.87], [4.11, 1.441, 22.74], [5.975, 2.891, 22.813], [5.988, 4.272, 20.887], [4.022, 5.641, 16.957], [4.099, 6.959, 18.917], [5.974, 8.377, 18.932], [5.99, 9.69, 16.973], [4.026, 5.641, 20.874], [3.995, 7.019, 22.825], [5.976, 8.386, 22.81], [5.903, 9.783, 20.855], [7.95, 11.289, 24.797], [0.005, 1.605, 26.744], [2.013, 2.916, 26.76], [2.007, 4.357, 24.871], [7.961, 11.288, 28.691], [7.88, 1.534, 30.657], [2.02, 2.883, 30.643], [1.999, 4.378, 28.615], [7.955, 5.646, 24.783], [7.884, 6.982, 26.756], [2.012, 8.384, 26.763], [1.993, 9.804, 24.691], [7.956, 5.642, 28.7], [0.001, 7.042, 30.637], [2.017, 8.402, 30.632], [2.1, 9.9, 28.787], [4.029, 11.285, 24.796], [3.996, 1.513, 26.832], [5.98, 2.899, 26.758], [5.974, 4.252, 24.77], [4.038, 11.298, 28.697], [4.11, 1.441, 30.567], [5.975, 2.891, 30.64], [5.988, 4.272, 28.713], [4.022, 5.641, 24.783], [4.099, 6.959, 26.744], [5.974, 8.377, 26.759], [5.99, 9.69, 24.799], [4.026, 5.641, 28.7], [3.995, 7.019, 30.652], [5.976, 8.386, 30.637], [5.903, 9.783, 28.682]]}, "superlattice_after_relaxing": {"cell_A": [[7.99, 0.0, 0.0], [0.0, 11.3, 0.0], [0.0, 0.0, 31.634]], "symbols": ["Ge", "Ge", "Ge", "Ge", "Ge", "Ge", "Ge", "Ge", "Ge", "Ge", "Ge", "Ge", "Ge", "Ge", "Ge", "Ge", "Ge", "Ge", "Ge", "Ge", "Ge", "Ge", "Ge", "Ge", "Ge", "Ge", "Ge", "Ge", "Ge", "Ge", "Ge", "Ge", "Ge", "Ge", "Ge", "Ge", "Ge", "Ge", "Ge", "Ge", "Ge", "Ge", "Ge", "Ge", "Ge", "Ge", "Ge", "Ge", "Ge", "Ge", "Ge", "Ge", "Ge", "Ge", "Ge", "Ge", "Ge", "Ge", "Ge", "Ge", "Ge", "Ge", "Ge", "Ge", "In", "P", "Ga", "P", "In", "P", "In", "P", "Ga", "P", "In", "P", "Ga", "P", "Ga", "P", "In", "P", "Ga", "P", "Ga", "P", "Ga", "P", "Ga", "P", "Ga", "P", "Ga", "P", "Ga", "P", "In", "P", "Ga", "P", "In", "P", "In", "P", "Ga", "P", "In", "P", "Ga", "P", "Ga", "P", "In", "P", "Ga", "P", "Ga", "P", "Ga", "P", "Ga", "P", "Ga", "P", "Ga", "P", "Ga", "P"], "positions_A": [[7.97, 0.034, 1.026], [7.987, 1.53, 2.974], [1.994, 2.956, 3.006], [2.005, 4.381, 1.032], [7.991, 0.132, 4.981], [7.987, 1.544, 6.972], [1.996, 2.952, 7.013], [1.996, 4.345, 5.011], [7.985, 0.118, 8.951], [7.986, 1.517, 10.946], [1.995, 2.931, 11.004], [1.995, 4.359, 9.012], [7.988, 0.126, 12.946], [7.979, 1.548, 14.912], [1.995, 2.946, 14.969], [1.996, 4.38, 12.984], [7.972, 5.754, 0.96], [7.982, 7.194, 2.959], [1.993, 8.611, 2.992], [1.996, 9.922, 0.936], [7.99, 5.761, 4.954], [7.987, 7.175, 6.961], [1.995, 8.59, 6.984], [1.993, 10.011, 4.993], [7.986, 5.774, 8.975], [7.988, 7.2, 10.968], [1.994, 8.612, 10.985], [1.994, 10.01, 8.977], [7.989, 5.787, 12.959], [7.988, 7.054, 15.043], [1.993, 8.481, 14.956], [1.993, 9.998, 13.008], [4.015, 0.029, 0.978], [3.996, 1.534, 2.937], [5.994, 2.957, 2.973], [5.981, 4.305, 0.932], [3.99, 0.13, 4.954], [3.992, 1.539, 6.96], [5.988, 2.953, 6.989], [5.989, 4.352, 4.983], [3.993, 0.118, 8.95], [3.992, 1.513, 10.954], [5.988, 2.932, 10.996], [5.988, 4.356, 8.998], [3.991, 0.124, 12.965], [4.001, 1.546, 14.94], [5.99, 2.952, 14.951], [5.988, 4.391, 12.972], [4.012, 5.76, 0.996], [4.0, 7.208, 2.975], [5.995, 8.609, 3.012], [5.994, 9.887, 0.94], [3.99, 5.763, 4.959], [3.993, 7.175, 6.965], [5.989, 8.592, 6.991], [5.992, 10.022, 5.001], [3.993, 5.775, 8.976], [3.991, 7.201, 10.966], [5.989, 8.609, 11.012], [5.989, 10.006, 8.994], [3.99, 5.79, 12.955], [3.993, 7.064, 15.033], [5.992, 8.48, 15.006], [5.991, 10.001, 13.043], [7.961, 11.256, 16.934], [0.004, 1.488, 18.948], [2.016, 2.778, 18.924], [2.004, 4.186, 16.986], [7.961, 11.16, 20.882], [7.884, 1.408, 22.852], [2.022, 2.761, 22.797], [2.0, 4.266, 20.768], [7.972, 5.536, 16.989], [7.89, 6.856, 18.966], [2.016, 8.255, 18.942], [1.995, 9.751, 16.913], [7.959, 5.528, 20.905], [0.005, 6.928, 22.834], [2.019, 8.286, 22.815], [2.102, 9.777, 20.966], [4.018, 11.259, 16.977], [3.998, 1.398, 19.066], [5.98, 2.768, 18.96], [5.984, 4.159, 16.988], [4.04, 11.173, 20.906], [4.114, 1.319, 22.772], [5.981, 2.769, 22.821], [5.992, 4.158, 20.902], [4.01, 5.532, 16.959], [4.094, 6.82, 18.941], [5.972, 8.244, 18.937], [5.989, 9.664, 17.039], [4.028, 5.524, 20.902], [3.997, 6.903, 22.847], [5.979, 8.267, 22.814], [5.902, 9.656, 20.86], [7.954, 11.177, 24.833], [0.008, 1.499, 26.786], [2.015, 2.811, 26.755], [2.01, 4.235, 24.856], [7.962, 11.171, 28.728], [7.894, 1.373, 30.749], [2.027, 2.766, 30.658], [2.0, 4.252, 28.618], [7.96, 5.524, 24.793], [7.885, 6.855, 26.765], [2.014, 8.257, 26.76], [1.997, 9.69, 24.699], [7.958, 5.519, 28.714], [0.003, 7.028, 30.586], [2.02, 8.389, 30.656], [2.103, 9.8, 28.758], [4.031, 11.173, 24.834], [3.999, 1.415, 26.866], [5.985, 2.792, 26.758], [5.979, 4.134, 24.771], [4.04, 11.175, 28.709], [4.101, 1.281, 30.622], [5.973, 2.761, 30.667], [5.995, 4.131, 28.723], [4.025, 5.518, 24.795], [4.103, 6.829, 26.759], [5.977, 8.251, 26.736], [5.993, 9.576, 24.793], [4.032, 5.513, 28.722], [3.999, 7.0, 30.616], [5.979, 8.386, 30.617], [5.905, 9.684, 28.621]]}, "run_times": ["r²SCAN+rVV10 relaxation of a strained layer in VASP, 2 runs (4 to 32 atoms): 65 to 1,932 s each on 16 vCPUs (AMD EPYC, Intel Xeon).", "r²SCAN and HSE06 levels of a strained layer in VASP, 2 runs (4 to 32 atoms): 246 to 1,983 s each on 16 vCPUs (AMD EPYC, Intel Xeon).", "r²SCAN levels of a strained layer, without and with spin–orbit coupling, in VASP, 2 runs (4 to 32 atoms): 62 to 512 s each on 16 vCPUs (AMD EPYC, Intel Xeon).", "r²SCAN relaxation of the superlattice in VASP (128 atoms): 2,528 s on 60 vCPUs (AMD EPYC)."]}